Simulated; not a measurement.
{"formula": "La2Mo2O9", "space_group": "P1", "property": "surface energy and band edges", "of": {"face": "(1 0 0)", "terminations": ["O, with O at 0.09 Å and La at 1.13 Å beneath it as cut", "O, with O at 1.07 Å beneath it as cut"]}, "method": {"name": "r²SCAN on a slab", "program": "dft"}, "notes": ["The cut isn't flat, but goes round some atoms.", "The cut breaks 13.3 La–O (2.43 to 2.69 Å) bonds per nm², for the two new faces together.", "The slab's two sides differ, so its energy and stress are their means, and any pair of numbers is in the order of the terminations.", "The slab is bare and stoichiometric. A learned potential (PET-OMat) chose its cut.", "The remaining notes are on the crystal's structure and ground state.", "In a wide-gap oxide of Ti, V, Nb, Ta, Mo or W, the gap in r²SCAN is typically 0 to 15% below the measured edge of absorption, by our tests."], "caution": "Some of these results are doubtful; see the notes after them.", "structure": {"cell": {"a": 7.049, "b": 7.21, "c": 7.323, "alpha": 93.56, "beta": 90.48, "gamma": 88.6}, "sites": [["La", "1a", 0, 0, 0], ["La", "1a", 0.2243, 0.4189, 0.3032], ["La", "1a", 0.5139, 0.2349, 0.8321], ["La", "1a", 0.744, 0.7601, 0.5812], ["Mo", "1a", 0.0463, 0.4173, 0.7728], ["Mo", "1a", 0.1914, 0.9126, 0.4744], ["Mo", "1a", 0.5294, 0.7876, 0.0215], ["Mo", "1a", 0.7017, 0.2966, 0.3609], ["O", "1a", 0.0478, 0.0057, 0.6553], ["O", "1a", 0.1965, 0.3296, 0.9676], ["O", "1a", 0.212, 0.0704, 0.3015], ["O", "1a", 0.2578, 0.3506, 0.6272], ["O", "1a", 0.3657, 0.681, 0.1657], ["O", "1a", 0.3533, 0.9614, 0.9479], ["O", "1a", 0.4094, 0.8444, 0.5642], ["O", "1a", 0.5364, 0.256, 0.1753], ["O", "1a", 0.5798, 0.5974, 0.8576], ["O", "1a", 0.5673, 0.4993, 0.4459], ["O", "1a", 0.6667, 0.1195, 0.5116], ["O", "1a", 0.7178, 0.8383, 0.1839], ["O", "1a", 0.7033, 0.9432, 0.8522], ["O", "1a", 0.8563, 0.2843, 0.8597], ["O", "1a", 0.9132, 0.2711, 0.2247], ["O", "1a", 0.9069, 0.4335, 0.5476], ["O", "1a", 1.02, 0.6583, 0.8346], ["O", "1a", 1.0519, 0.7246, 0.3853]], "relaxed_in": "r²SCAN", "starting_structure": "a calculated one from the Materials Project", "slab": {"atoms": 78, "thickness_A": 21.1, "surface_cell": {"a": 7.21, "b": 7.32, "gamma": 93.6}}}, "values": {"mean_surface_energy_J_per_m2": null, "ionisation_energy_eV": null, "electron_affinity_eV": null}, "ground_state": {"method": "r²SCAN", "program": "dft", "energy_above_hull_meV_per_atom": 18, "magnetic_order": "none"}, "notes_on_the_results": {"notes": ["As cut, the slab has an electric field inside, from a polar cut or from charge that passes between its sides, and it wasn't relaxed. Another termination of this face needn't have one. Such a field tilts a slab's levels, and makes its energy depend on its thickness. So its figures are unreliable, and none is given as a value.", "The remaining notes are on the crystal's structure and ground state.", "The crystal's relaxation moved far from the starting structure.", "Another structure of this formula, one built by analogy in space group P-1, lies 18 meV per atom below the crystal."], "on_the_method": {"known_error": "None applies, since it gives no value."}}, "run_times": {"this_property": ["The learned potential PET-OMat, first guess at the structure, which DFT may not use (26 atoms): 12 s on 4 vCPUs (AMD EPYC).", "The learned potential PET-OMat, screening and relaxations of candidate slabs, 6 runs (at most 128 atoms): from 3.0 min (1 face) to 12 min (14 faces) on 16 vCPUs, summing to 36 min.", "r²SCAN single point, 19 runs: from 8 s (26 atoms, 45 k-points) to 15 min (156 atoms, 32 k-points, cell with vacuum) on 16 vCPUs, summing to 56 min.", "r²SCAN single point (26 atoms, 30 k-points): 29 s on 4 vCPUs (AMD EPYC).", "r²SCAN single point with band energies, 2 runs (26 atoms, bands at 1 k-point): 18 s (16 k-points) and 29 s (3×3×3 k-mesh) on 4 vCPUs (AMD EPYC).", "HSE06 single point with band energies (26 atoms, 16 k-points, bands at 1 k-point): 63 s on 16 vCPUs (AMD EPYC).", "Together these used 25 vCPU-hours.", "These runs were for 8 cuts of its faces together."]}}